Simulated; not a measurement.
{"formula": "Rb2Hg2PdCl8", "space_group": "C2/m", "property": "phonon spectrum", "method": {"name": "harmonic phonons by finite displacements in r²SCAN+rVV10", "program": "The DFT code for the forces and phonopy 4.13 for the interpolation, with our own scripts for the force constants and sums", "known_error": "In our tests of r²SCAN on insulators without moments, the highest optical frequency at Γ, without any longitudinal shift, was typically 1.3% from the measured one (91 crystals) and the entropy at 298 K 1.2% (62), with nine in ten within about 6 and 4%, but one soft polar mode was 30% too low."}, "notes": ["The force constants are from frozen waves at 6 distinct wavevectors, on a superlattice that is at least 13 Å across.", "The LO–TO splitting is from Born charges and ε∞ found by perturbation theory with r²SCAN.", "The optical frequencies at Γ are without the shift of the longitudinal modes.", "The sums over the modes are given whether or not the crystal survives to each temperature, and leave out anharmonicity and thermal expansion.", "An instability between the calculated wavevectors could be missed, as could a weak one to a uniform strain.", "The Debye temperature is that of a Debye spectrum with the same mean frequency, and can lie far from the usual one, which rests on the sound waves.", "The dispersion's lines are in the reciprocal axes of the conventional cell, and run from Γ up to the wave that doubles the primitive cell. A point with * is interpolated, which is least sure for the lowest branches, and can make a real mode imaginary. At ζ = 0 the longitudinal modes have their shift for that direction.", "Wavevectors q are in the reciprocal axes of the conventional cell.", "The values leave out spin–orbit coupling.", "The remaining notes are on the crystal's structure and ground state.", "In our tests on compounds of Rh, Ir, Pd, Pt or Au with oxygen or a halogen, the gap in r²SCAN+rVV10 was typically 30 to 50% narrower than HSE06's, which may itself be too wide."], "structure": {"cell": {"a": 11.426, "b": 6.698, "c": 9.665, "beta": 109.36}, "sites": [["Rb", "4i", 0.3969, 0, 0.172], ["Hg", "4i", 0.1335, 0, 0.4015], ["Pd", "2a", 0, 0, 0], ["Cl", "4i", 0.0844, 0, 0.6937], ["Cl", "4i", 0.3503, 0, 0.5051], ["Cl", "8j", 0.1341, 0.2412, 0.1361]], "relaxed_in": "r²SCAN+rVV10", "starting_structure": "a calculated one from the Materials Project"}, "values": {"has_imaginary_modes": false, "highest_frequency_cm-1": 345, "optical_frequencies_at_gamma_cm-1": [26, 41, 44, 47, 48, 54, 54, 57, 66, 73, 74, 76, 76, 87, 91, 92, 106, 107, 108, 116, 121, 122, 128, 152, 162, 175, 198, 201, 271, 278, 286, 307, 324, 326, 337, 339], "highest_longitudinal_frequency_at_gamma_cm-1": 345, "frequencies_at_zone_boundary_cm-1": {"q = (0, 0, 1/2)": [15, 26, 26, 29, 38, 39, 40, 48, 53, 56, 62, 65, 70, 73, 78, 85, 90, 92, 97, 99, 108, 110, 119, 122, 130, 136, 151, 167, 175, 198, 203, 271, 279, 286, 307, 326, 333, 335, 340], "q = (1, 0, 1/2)": [26, 28, 36, 37, 40, 44, 51, 53, 54, 58, 61, 64, 71, 72, 80, 88, 88, 89, 90, 103, 103, 109, 112, 124, 125, 130, 147, 168, 174, 197, 201, 271, 283, 283, 306, 326, 332, 334, 342], "q = (1/2, 1/2, 1/2)": [27, 31, 36, 37, 40, 42, 50, 53, 62, 62, 63, 71, 77, 78, 80, 80, 92, 95, 97, 99, 107, 109, 122, 124, 127, 134, 146, 164, 182, 188, 189, 276, 279, 289, 300, 319, 331, 338, 338], "q = (1, 0, 0)": [27, 28, 29, 40, 41, 42, 48, 52, 57, 61, 63, 64, 69, 76, 77, 77, 90, 95, 102, 104, 108, 108, 109, 110, 113, 134, 156, 165, 174, 199, 201, 271, 282, 285, 307, 326, 328, 338, 342], "q = (1/2, 1/2, 0)": [29, 29, 30, 40, 42, 44, 49, 54, 56, 59, 66, 73, 74, 77, 79, 80, 90, 91, 104, 106, 108, 109, 116, 121, 124, 134, 153, 160, 182, 187, 189, 275, 283, 288, 300, 319, 329, 335, 342]}, "dispersion_cm-1": {"(ζ, 0, 0)": {"ζ = 0": [0, 0, 0, 26, 41, 44, 47, 48, 54, 55, 57, 66, 73, 74, 76, 78, 87, 91, 99, 106, 107, 109, 116, 121, 122, 128, 152, 163, 175, 198, 202, 271, 278, 287, 307, 326, 336, 339, 345], "ζ = 1/2*": [20, 20, 26, 39, 39, 44, 46, 51, 55, 56, 58, 68, 70, 76, 78, 78, 80, 95, 98, 105, 108, 110, 113, 114, 117, 132, 154, 166, 174, 198, 202, 271, 278, 288, 307, 326, 332, 337, 345], "ζ = 1": [27, 28, 29, 40, 41, 42, 48, 52, 57, 61, 63, 64, 69, 76, 77, 77, 90, 95, 102, 104, 108, 108, 109, 110, 113, 134, 156, 165, 174, 199, 201, 271, 282, 285, 307, 326, 328, 338, 342]}, "(0, ζ, 0)": {"ζ = 0": [0, 0, 0, 26, 42, 44, 47, 48, 54, 57, 65, 66, 74, 76, 76, 83, 87, 92, 106, 106, 107, 108, 116, 121, 122, 128, 152, 162, 175, 198, 201, 271, 278, 286, 307, 324, 332, 337, 339], "ζ = 1/2*": [26, 28, 30, 35, 42, 50, 54, 54, 56, 61, 65, 70, 75, 77, 78, 82, 90, 91, 102, 108, 109, 110, 113, 120, 124, 134, 153, 159, 182, 188, 188, 277, 281, 286, 300, 319, 332, 334, 340], "ζ = 1": [27, 28, 29, 40, 41, 42, 48, 52, 57, 61, 63, 64, 69, 76, 77, 77, 90, 95, 102, 104, 108, 108, 109, 110, 113, 134, 156, 165, 174, 199, 201, 271, 282, 285, 307, 326, 328, 338, 342]}, "(0, 0, ζ)": {"ζ = 0": [0, 0, 0, 26, 41, 44, 47, 48, 55, 57, 58, 66, 73, 74, 76, 87, 88, 91, 95, 106, 107, 109, 121, 122, 128, 135, 152, 166, 175, 198, 203, 271, 278, 287, 307, 326, 331, 338, 339], "ζ = 1/4*": [10, 14, 23, 26, 39, 40, 44, 48, 54, 55, 63, 65, 73, 73, 76, 87, 89, 92, 93, 104, 108, 109, 120, 122, 129, 135, 151, 167, 175, 198, 203, 271, 278, 286, 307, 325, 332, 336, 340], "ζ = 1/2": [15, 26, 26, 29, 38, 39, 40, 48, 53, 56, 62, 65, 70, 73, 78, 85, 90, 92, 97, 99, 108, 110, 119, 122, 130, 136, 151, 167, 175, 198, 203, 271, 279, 286, 307, 326, 333, 335, 340]}}, "density_of_states": {"bin_width_cm-1": 20, "percent_of_modes": [1, 10, 14, 15, 9, 12, 7, 3, 5, 5, 1, 0, 0, 4, 4, 3, 8, 2]}, "mean_frequency_cm-1": 136, "mean_frequency_by_element_cm-1": {"Rb": 73, "Hg": 67, "Pd": 155, "Cl": 167}, "debye_temperature_of_the_mean_frequency_K": 261, "widest_gap_cm-1": 68, "branch_groups": [{"branches": 26, "range_cm-1": [0, 140], "kinetic_energy_percent": {"Cl": 49, "Rb": 23, "Hg": 21}}, {"branches": 5, "range_cm-1": [146, 203], "kinetic_energy_percent": {"Cl": 90}}, {"branches": 3, "range_cm-1": [271, 289], "kinetic_energy_percent": {"Cl": 100}}, {"branches": 1, "range_cm-1": [300, 307], "kinetic_energy_percent": {"Cl": 99}}, {"branches": 4, "range_cm-1": [319, 345], "kinetic_energy_percent": {"Cl": 68, "Pd": 20, "Hg": 12}}], "zero_point_energy_meV_per_atom": 25.3, "vibrational_free_energy_meV_per_atom": {"50 K": 24, "100 K": 16, "200 K": -12, "298 K": -51, "600 K": -214, "1000 K": -491}, "vibrational_entropy_J_per_K_mol_atoms": {"50 K": 8.9, "100 K": 19.4, "200 K": 33.6, "298 K": 42.8, "600 K": 59.8, "1000 K": 72.4}, "isochoric_heat_capacity_J_per_K_mol_atoms": {"50 K": 11.9, "100 K": 18.1, "200 K": 22.4, "298 K": 23.7, "600 K": 24.6, "1000 K": 24.8}, "isochoric_specific_heat_at_298_K_J_per_g_K": 0.32, "mean_on_site_force_constant_N_per_m": {"Rb": 30, "Hg": 131, "Pd": 231, "Cl": 77}, "rms_displacement_along_one_axis_at_298_K_Å": {"Rb": 0.161, "Hg": 0.173, "Pd": 0.125, "Cl": 0.167}, "rms_displacement_along_one_axis_at_0_K_Å": {"Rb": 0.056, "Hg": 0.047, "Pd": 0.043, "Cl": 0.065}, "rms_displacement_by_axis_at_298_K_Å": {"Rb": {"a": 0.144, "b": 0.17, "c": 0.162}, "Hg": {"a": 0.136, "b": 0.213, "c": 0.163}, "Pd": {"a": 0.128, "b": 0.12, "c": 0.131}, "Cl": {"a": 0.148, "b": 0.19, "c": 0.166}}}, "ground_state": {"method": "r²SCAN+rVV10", "program": "dft", "energy_above_hull_meV_per_atom": 0, "magnetic_order": "none"}, "notes_on_the_results": {"notes": ["The zone's boundary is listed only where a wave doubles the cell. The softest mode there has 47% of its kinetic energy on Hg, 24% on Cl, 19% on Rb and 11% on Pd, and moves the atoms mostly along b."]}, "run_times": {"this_property": ["r²SCAN+rVV10 single point, 108 runs: from 11 s (13 atoms, 120 k-points) to 48 s (26 atoms, 60 k-points) on 16 vCPUs (AMD EPYC), summing to 51 min.", "r²SCAN DFPT permittivity and Born charges with their ground state (13 atoms, 48 k-points, further k-points of its own for the field's response): 20 s on 16 vCPUs (AMD EPYC).", "phonopy, phonon spectrum and thermal properties from given force constants (13 atoms): 3 s on 4 vCPUs (AMD EPYC).", "phonopy, phonon density of states from given force constants (13 atoms): 2 s on 4 vCPUs (AMD EPYC).", "phonopy, phonon dispersion from given force constants (13 atoms): 1 s on 4 vCPUs (AMD EPYC).", "Together these used 14 vCPU-hours."]}}